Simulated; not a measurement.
{"formula": "CeFeSi", "space_group": "P4/nmm", "property": "altermagnetism and spin splitting", "method": {"name": "r²SCAN", "program": "dft", "known_error": "Its classing of a given order agreed with a second analysis for all 137 antiferromagnets in our tests, so it is as sure as the calculated order and structure."}, "notes": ["In the calculated order, Fe spins are opposed in all of the Fe–Fe pairs at 2.90 Å and in none at 4.11 Å. In the calculated order, Ce spins are parallel out to 4.11 Å, and opposed in all of the Ce–Ce pairs at 5.13 Å and in none at 5.81 Å. The real crystal's pattern can be another.", "The remaining notes are on the crystal's structure and ground state.", "A real form can lie above another if it is made at high pressure or temperature. DFT can also misrank two forms, as r²SCAN puts rutile above anatase, and hcp Co above bcc.", "r²SCAN leaves the 4f electron of trivalent Ce at the Fermi level, which can make an insulator a metal. A partly filled 4f shell has several states in r²SCAN, and a calculation can end in one that is up to 0.1 eV per atom above the lowest. r²SCAN puts the magnetic metals Cr, Fe and Co too low in energy beside many of their compounds, so one that has been made can seem unstable, most of all where that element is among its competing phases.", "r²SCAN can give a metal moments that are too large, or that the real one lacks, and can choose the wrong order."], "caution": "The crystal's structure or ground state is in some doubt; see the notes after the results.", "structure": {"origin_choice": 2, "cell": {"a": 4.106, "c": 6.709}, "sites": [["Ce", "2c", 0.25, 0.25, 0.315], ["Fe", "2a", 0.75, 0.25, 0], ["Si", "2c", 0.25, 0.25, 0.8278]], "relaxed_in": "r²SCAN", "starting_structure": "a calculated one from the Materials Project"}, "values": {"is_altermagnet": false, "largest_spin_moment_within_a_sphere_μB": 1.48}, "ground_state": {"method": "r²SCAN", "program": "dft", "energy_above_hull_meV_per_atom": 29, "magnetic_order": "antiferromagnetic"}, "notes_on_the_results": {"notes": ["It isn't an altermagnet, since a translation takes one spin's atoms to the other's, which makes the two spins' bands the same at every k-point. None of the orders that were searched is one.", "The remaining notes are on the crystal's structure and ground state.", "Another structure of this formula, one from Alexandria in space group C2/m, lies 10 meV per atom below the crystal.", "In its magnetic order, a distortion strains the crystal by up to 0.5% and shifts atoms by up to 0.02 Å, which is averaged out in the structure that is given."]}}